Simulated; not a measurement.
{"formula": "MgRuGe", "space_group": "P4/nmm", "property": "relaxed structure and formation energy", "method": {"name": "r²SCAN", "program": "dft", "known_error": "On alloys and other crystals with few anions or none in our tests, it missed measured formation enthalpies by 0.05 eV per atom and volumes by 1.5% on average. Its competing phases and elements may have used one too. Put on one zero, their energies agreed within 0.13 meV per atom in nine of ten, but about one magnetic run in fifty ended in another state."}, "notes": ["A learned potential took the relaxation's first steps, and DFT finished it. No distortion of lower symmetry was looked for, except any that an order of spins or orbitals brings, so the crystal may be unstable against one.", "The hull is built from a list of measured and predicted phases of these elements, in the same method. Most of those were relaxed by a learned potential and then loosely by DFT, which in a few left the potential's cell as it was.", "In our tests the cohesive energies of 22 transition metals missed by 0.4 eV per atom on average, and a compound carries its elements' errors in proportion.", "The states at the Fermi level are averaged over about 0.1 eV.", "The formation energy is relative to hcp Mg, hcp Ru and diamond Ge.", "Our list of phases has no other structure of this formula, so none was compared."], "structure": {"origin_choice": 2, "cell": {"a": 4.149, "c": 6.004}, "sites": [["Mg", "2c", 0.25, 0.25, 0.3138], ["Ru", "2a", 0.75, 0.25, 0], ["Ge", "2c", 0.25, 0.25, 0.7735]], "relaxed_in": "r²SCAN", "before_relaxation": {"source": "a calculated one, made by putting other elements into a structure from the Materials Project or the Crystallography Open Database and relaxing it with the learned potential PET-OMat", "space_group": "P4/nmm", "origin_choice": 2, "cell": {"a": 4.222, "c": 5.969}, "sites": [["Mg", "2c", 0.25, 0.25, 0.3126], ["Ru", "2a", 0.75, 0.25, 0], ["Ge", "2c", 0.25, 0.25, 0.7771]]}}, "values": {"formation_energy_eV_per_atom": -0.371, "energy_above_hull_meV_per_atom": 0, "cohesive_energy_eV_per_atom": 4.33, "band_gap_eV": 0.0, "states_at_fermi_level_per_eV_per_atom": 0.31, "unenhanced_sommerfeld_coefficient_mJ_per_K2_per_mol_of_atoms": 0.73, "density_g_per_cm3": 6.36, "volume_Å3_per_atom": 17.23, "magnetic_order": "none", "dimensions_of_bonding": 3, "is_polar": false, "nearest_neighbours_Å": {"Ru–Ge": 2.48, "Mg–Ge": 2.76}, "neighbours": {"Mg": "5 Ge (1 at 2.76 and 4 at 2.98 Å) and 4 Ru at 2.80 Å [1 more Ge at 3.24 Å]", "Ru": "4 Ge at 2.48 Å, 4 Mg at 2.80 Å and 4 Ru at 2.93 Å", "Ge": "4 Ru at 2.48 Å and 5 Mg (1 at 2.76 and 4 at 2.98 Å) [1 more Mg at 3.24 Å]"}, "shortest_distances_of_other_pairs_Å": {"Mg–Mg": 3.69}, "lowest_mixture_of_other_formulas": [{"formula": "Mg2Ru2Ge", "space_group": "P4/mbm", "share_of_atoms": 0.556, "formation_energy_eV_per_atom": -0.242, "structure_is_from": "OQMD"}, {"formula": "Ru2Ge3", "space_group": "Pbcn", "share_of_atoms": 0.278, "formation_energy_eV_per_atom": -0.326, "structure_is_from": "the Materials Project"}, {"formula": "Mg2Ge", "space_group": "Fm-3m", "share_of_atoms": 0.167, "formation_energy_eV_per_atom": -0.351, "structure_is_from": "the Materials Project"}], "energy_above_that_mixture_meV_per_atom": -87}, "notes_on_the_results": {"notes": ["The relaxed crystal is itself among the listed phases, one from OQMD.", "No lower state came from starting with parallel spins."]}, "run_times": {"relaxation_and_ground_state": ["The learned potential PET-MAD, first guess at the structure, which DFT may not use (6 atoms): 13 s on 4 vCPUs (AMD EPYC).", "r²SCAN single point, 5 runs (6 atoms): from 6 s (294 k-points, spin-polarised, light settings) to 10 s (864 k-points) on 4 vCPUs, summing to 37 s.", "r²SCAN relaxation (6 atoms, 384 k-points, 4 steps): 13 s on 4 vCPUs (Intel Xeon Platinum 8259CL).", "r²SCAN single point with band energies (6 atoms, 490 k-points, bands at 207 k-points): 7 s on 4 vCPUs (Intel Xeon 6975P-C).", "Together these used 4.7 vCPU-minutes."]}}